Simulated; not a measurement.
{"formula": "FeS2", "space_group": "Pa-3", "property": "the elastic constants, and the bulk, shear and Young's moduli", "method": {"name": "small strains, starting from the crystal as relaxed in rVV10", "program": "VASP 6.6.1", "run_in": "rVV10", "as_run": ["VASP strained the relaxed crystal, in rVV10."], "in_general": "The cell is strained slightly along each independent direction, its atoms are relaxed, and the elastic constants are read from the stresses, in the ground state's own method and magnetic order. The moduli are Hill's means for a dense polycrystal at 0 K. They say how a perfect crystal gives at first, and nothing of when it yields or breaks. Our DFT code, VASP or ABINIT gives the forces and stresses, and our own scripts fit the constants to them. Outside our DFT code they also relax the atoms, and they correct VASP's stress for its cutoff."}, "notes": ["VASP strained the relaxed crystal, in rVV10."], "structure": {"cell": {"a": 5.476}, "sites": [["Fe", "4a", 0, 0, 0], ["S", "8c", 0.3832, 0.3832, 0.3832]], "relaxed_in": "rVV10", "starting_structure": "a measured one from the Crystallography Open Database"}, "values": {"bulk_modulus_in_GPa": 143, "shear_modulus_in_GPa": 124, "Young's_modulus_in_GPa": 288}, "notes_on_the_results": {"notes": ["Elastic constants in GPa (atoms relaxed under strains of about 1%): C₁₁ = 362, C₁₂ = 33.9, C₄₄ = 102.", "A polycrystal, by Hill's mean: bulk modulus 143 GPa, shear modulus 124 GPa, Young's modulus 288 GPa, Poisson's ratio 0.16."]}, "run_times": {"this_calculation": ["The learned potential PET-OMat, finite-difference Hessian to precondition DFT's relaxation, 2 runs (12 atoms): 8 s each on 4 vCPUs (AMD EPYC).", "VASP, rVV10 relaxation in a fixed cell for the elastic constants, 2 runs (12 atoms, 11×11×11 k-mesh, 2 steps): 16 to 25 min each on 16 vCPUs (AMD EPYC).", "Together these used 11 vCPU-hours."]}}